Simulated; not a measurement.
{"material": "amorphous Si₀.₉Hf₀.₁O₂ on 3C-SiC", "family": "amorphous insulators on silicon, germanium and other cubic channels", "design": {"channel": "3C-SiC", "host": "Si", "guest": "Hf", "share": 0.1, "nitrogen": 0}, "what": "one periodic stack of amorphous Si₀.₉Hf₀.₁O₂ and 3C-SiC(001), with two interfaces", "formula": "Hf3C60O80Si97", "method": "A stack is periodic, with two abrupt interfaces on 3C-SiC(001), and has no native oxide, interlayer, hydrogen or fixed charge. Both of the channel's faces end in Si. The insulator has just enough extra anions to take the electrons of the faces' cut bonds. The insulator was melted and quenched between the faces by the learned potential PET-MAD, with every mass set to 25 u, under restraints that keep the channel whole, its back bonds free of anions, the anions apart and the film unpolarised. Then r²SCAN relaxed it for up to about eight steps at one k-point, with the channel's inner planes held, and lined up the two sides by the potentials at their atoms. The insulator's edges are medians over 6 cells of the glass alone, which PET-MAD quenched and r²SCAN relaxed. They are from PBE0 with 1/ε∞ of exact exchange, in one snapshot of PET-MAD's zero-point and 300 K vibrations. The channel's edges are HSE06's at r²SCAN's lattice, with the valence edge raised as spin–orbit coupling raises r²SCAN's. The code is our DFT code, but for the channel's lattice and spin–orbit shift and the glass's ε∞, which are VASP's.", "check_against_measurements": {"summary": "This method failed its check, against internal photoemission from one group on 12 channels and photoemission from seven groups on silicon. Between channels, a change in the insulator's conduction edge over the channel's valence edge was 0.68 eV off (root mean square), where 0.5 was allowed and predicting no change gives 0.70. A change of insulator was 0.69 eV off for electrons, against 0.64, and 0.87 for holes, against 0.92. Without silica, both were about twice as far off as predicting no change. Against internal photoemission, the conduction edges of insulators other than silica lay 0.5 eV too low on silicon, on average, and 0.5 eV too high on germanium. Barriers for holes were 0.7 eV too high on average, and Al₂O₃'s and HfO₂'s on silicon 0.9 to 2.3 eV too high. Nine of the alloy channels weren't compared, SiGe among them. The channel's gap, which the barrier for electrons subtracts, is unchecked, as are the density, the permittivity and the bonds.", "properties": {}}, "caveats": ["The potential feels no long-range field, and it sets where the ions near the interface end up, and so the interface's dipole. Melting eight pairs again in r²SCAN moved their mean barriers by up to 0.7 eV, and the standard errors leave that out.", "A stack has a gap if r²SCAN gives it over 0.3 eV at its one k-point. The others are averaged in, and the mean is unsound if they are the majority.", "By our own rule, a cell is partly crystallised if its cations' strongest Bragg peak is over half a perfect crystal's. Glassy ones have 0.15 to 0.4 of it, and some lie between.", "The hybrid's gaps of these glasses can miss those of real films by about 2 eV either way. Silica's is 9.9 eV against a measured 8.9 (Afanas'ev and Stesmans, 2000)."], "against_photoemission": "This very pair wasn't compared. In the check's SiO₂ on 3C-SiC, the insulator's conduction edge over the channel's valence edge is within 0.1 eV of one group's measured value, and the barrier for holes is 1.09 eV above what follows from that group's gap of the insulator. This design may miss by another amount.", "this_stack": {"electron_barrier_ev": 3.978, "hole_barrier_ev": 2.933, "r2scan_gap_at_one_k_point_ev": 2.173}, "mean_of_all_stacks": {"electron_barrier_ev": 3.286, "hole_barrier_ev": 3.625, "percent_with_a_gap": 100.0}, "partly_crystallised": false, "strongest_bragg_peak_of_the_cations": 0.377, "mean_atom_of_the_channel_faces": {"bonds_to_insulator_anions": 2.0, "bonds_to_insulator_cations": 0.0, "bonds_along_the_face": 0.0, "share_with_under_four_bonds": 0.05}, "largest_force_left_ev_angstrom": 0.133, "quench_ps": 13.8, "structure_from_learned_potential": {"lattice_angstrom": [[8.708, 4.354, 0.0], [-4.354, 8.708, 0.0], [0.0, 0.0, 30.904]], "sites_fractional": [["Si", 0.9853, 0.9946, 0.4186], ["Si", 0.2649, 0.103, 0.4295], ["Si", 0.1948, 0.3995, 0.4197], ["Si", 0.4778, 0.5005, 0.4233], ["Si", 0.3927, 0.8197, 0.4332], ["Si", 0.6989, 0.9013, 0.4203], ["Si", 0.6311, 0.2059, 0.4216], ["Si", 0.914, 0.3024, 0.4186], ["Si", 0.8291, 0.6109, 0.4149], ["Si", 0.1044, 0.6984, 0.4177], ["C", 0.2458, 0.2472, 0.3879], ["C", 0.3466, 0.9595, 0.3925], ["C", 0.4475, 0.655, 0.3899], ["C", 0.5495, 0.3505, 0.39], ["C", 0.6532, 0.0525, 0.3862], ["C", 0.7495, 0.7502, 0.3863], ["C", 0.8511, 0.4514, 0.3862], ["C", 0.9496, 0.1494, 0.3848], ["C", 0.0475, 0.8485, 0.3853], ["C", 0.1476, 0.5474, 0.3846], ["Si", 0.1012, 0.1985, 0.3511], ["Si", 0.2028, 0.9027, 0.3531], ["Si", 0.3026, 0.6022, 0.3525], ["Si", 0.3988, 0.2968, 0.3532], ["Si", 0.4959, 0.0027, 0.354], ["Si", 0.5938, 0.6988, 0.353], ["Si", 0.6962, 0.4013, 0.352], ["Si", 0.8, 0.1003, 0.3505], ["Si", 0.9015, 0.8004, 0.3501], ["Si", 0.0026, 0.5004, 0.3498], ["C", 0.15, 0.05, 0.317], ["C", 0.45, 0.15, 0.317], ["C", 0.35, 0.45, 0.317], ["C", 0.65, 0.55, 0.317], ["C", 0.55, 0.85, 0.317], ["C", 0.85, 0.95, 0.317], ["C", 0.75, 0.25, 0.317], ["C", 0.05, 0.35, 0.317], ["C", 0.95, 0.65, 0.317], ["C", 0.25, 0.75, 0.317], ["Si", 0.0, 0.0, 0.2818], ["Si", 0.3, 0.1, 0.2818], ["Si", 0.2, 0.4, 0.2818], ["Si", 0.5, 0.5, 0.2818], ["Si", 0.4, 0.8, 0.2818], ["Si", 0.7, 0.9, 0.2818], ["Si", 0.6, 0.2, 0.2818], ["Si", 0.9, 0.3, 0.2818], ["Si", 0.8, 0.6, 0.2818], ["Si", 0.1, 0.7, 0.2818], ["C", 0.25, 0.25, 0.2466], ["C", 0.35, 0.95, 0.2466], ["C", 0.45, 0.65, 0.2466], ["C", 0.55, 0.35, 0.2466], ["C", 0.65, 0.05, 0.2466], ["C", 0.75, 0.75, 0.2466], ["C", 0.85, 0.45, 0.2466], ["C", 0.95, 0.15, 0.2466], ["C", 0.05, 0.85, 0.2466], ["C", 0.15, 0.55, 0.2466], ["Si", 0.1, 0.2, 0.2113], ["Si", 0.2, 0.9, 0.2113], ["Si", 0.3, 0.6, 0.2113], ["Si", 0.4, 0.3, 0.2113], ["Si", 0.5, 1.0, 0.2113], ["Si", 0.6, 0.7, 0.2113], ["Si", 0.7, 0.4, 0.2113], ["Si", 0.8, 0.1, 0.2113], ["Si", 0.9, 0.8, 0.2113], ["Si", 1.0, 0.5, 0.2113], ["C", 0.15, 0.05, 0.1761], ["C", 0.45, 0.15, 0.1761], ["C", 0.35, 0.45, 0.1761], ["C", 0.65, 0.55, 0.1761], ["C", 0.55, 0.85, 0.1761], ["C", 0.85, 0.95, 0.1761], ["C", 0.75, 0.25, 0.1761], ["C", 0.05, 0.35, 0.1761], ["C", 0.95, 0.65, 0.1761], ["C", 0.25, 0.75, 0.1761], ["Si", 0.0, 0.0, 0.1409], ["Si", 0.3, 0.1, 0.1409], ["Si", 0.2, 0.4, 0.1409], ["Si", 0.5, 0.5, 0.1409], ["Si", 0.4, 0.8, 0.1409], ["Si", 0.7, 0.9, 0.1409], ["Si", 0.6, 0.2, 0.1409], ["Si", 0.9, 0.3, 0.1409], ["Si", 0.8, 0.6, 0.1409], ["Si", 0.1, 0.7, 0.1409], ["C", 0.25, 0.25, 0.1057], ["C", 0.35, 0.95, 0.1057], ["C", 0.45, 0.65, 0.1057], ["C", 0.55, 0.35, 0.1057], ["C", 0.65, 0.05, 0.1057], ["C", 0.75, 0.75, 0.1057], ["C", 0.85, 0.45, 0.1057], ["C", 0.95, 0.15, 0.1057], ["C", 0.05, 0.85, 0.1057], ["C", 0.15, 0.55, 0.1057], ["Si", 0.0956, 0.1985, 0.0677], ["Si", 0.2029, 0.8998, 0.0677], ["Si", 0.3023, 0.5979, 0.0715], ["Si", 0.3996, 0.2978, 0.0714], ["Si", 0.496, 0.9982, 0.0689], ["Si", 0.5981, 0.7009, 0.0707], ["Si", 0.7008, 0.3999, 0.0711], ["Si", 0.8032, 0.1015, 0.0691], ["Si", 0.9005, 0.8026, 0.0712], ["Si", 0.9974, 0.5008, 0.0714], ["C", 0.1481, 0.048, 0.0272], ["C", 0.446, 0.1509, 0.0345], ["C", 0.3496, 0.4469, 0.0372], ["C", 0.6495, 0.5504, 0.0372], ["C", 0.5459, 0.8466, 0.0323], ["C", 0.8526, 0.9492, 0.0337], ["C", 0.7512, 0.253, 0.0338], ["C", 0.0409, 0.3537, 0.0341], ["C", 0.9497, 0.6526, 0.0371], ["C", 0.2569, 0.7434, 0.0342], ["Si", 0.9974, 0.967, 0.9923], ["Si", 0.2971, 0.1326, 0.995], ["Si", 0.1952, 0.409, 0.0033], ["Si", 0.5049, 0.4824, 0.0033], ["Si", 0.4088, 0.7637, 0.9955], ["Si", 0.6988, 0.9046, 0.0002], ["Si", 0.5997, 0.196, 0.0008], ["Si", 0.8848, 0.3332, 0.9968], ["Si", 0.7936, 0.6176, 0.0034], ["Si", 0.105, 0.6846, 0.0033], ["Si", 0.8867, 0.3772, 0.6354], ["O", 0.6578, 0.856, 0.5643], ["O", 0.2117, 0.0604, 0.7346], ["O", 0.844, 0.9483, 0.445], ["O", 0.066, 0.6726, 0.8944], ["Si", 0.7686, 0.9775, 0.566], ["Si", 0.6009, 0.8376, 0.7617], ["O", 0.1499, 0.5469, 0.9762], ["O", 0.9256, 0.8676, 0.8382], ["O", 0.7541, 0.8995, 0.7726], ["O", 0.4307, 0.3082, 0.8618], ["O", 0.5914, 0.253, 0.6221], ["Si", 0.0676, 0.527, 0.8694], ["O", 0.187, 0.9527, 0.8991], ["O", 0.4653, 0.1483, 0.5409], ["O", 0.8915, 0.182, 0.8693], ["Si", 0.3076, 0.1792, 0.5266], ["O", 0.0024, 0.5032, 0.7341], ["O", 0.014, 0.9789, 0.6576], ["O", 0.5213, 0.7455, 0.6302], ["O", 0.6286, 0.137, 0.6887], ["O", 0.4522, 0.5184, 0.5412], ["O", 0.5507, 0.3416, 0.9768], ["O", 0.7282, 0.0919, 0.5313], ["O", 0.6442, 0.244, 0.8171], ["Si", 0.4557, 0.7758, 0.679], ["O", 0.5626, 0.6797, 0.7749], ["O", 0.7682, 0.3762, 0.6729], ["O", 0.5, 0.9372, 0.7892], ["O", 0.1167, 0.0396, 0.447], ["O", 0.2266, 0.4396, 0.6929], ["Si", 0.3416, 0.9566, 0.9169], ["Si", 0.3273, 0.4638, 0.5727], ["Si", 0.1795, 0.0995, 0.7841], ["O", 0.7188, 0.5943, 0.532], ["Si", 0.3755, 0.4754, 0.6749], ["O", 0.2475, 0.9741, 0.8133], ["Si", 0.5899, 0.3504, 0.8535], ["O", 0.2358, 0.2768, 0.975], ["O", 0.1171, 0.6948, 0.6841], ["Hf", 0.0107, 0.8666, 0.8969], ["O", 0.0514, 0.3527, 0.445], ["Hf", 0.8417, 0.1908, 0.8088], ["O", 0.3889, 0.7353, 0.834], ["O", 0.3255, 0.8732, 0.6783], ["Hf", 0.1352, 0.8944, 0.7034], ["O", 0.4934, 0.9999, 0.6159], ["O", 0.5651, 0.8454, 0.4453], ["Si", 0.5103, 0.852, 0.5912], ["Si", 0.896, 0.818, 0.7882], ["Si", 0.9333, 0.0583, 0.6223], ["O", 0.0137, 0.1092, 0.7879], ["Si", 0.6212, 0.3017, 0.6732], ["O", 0.3019, 0.1904, 0.4737], ["Si", 0.3031, 0.3662, 0.8332], ["O", 0.4622, 0.6159, 0.9752], ["O", 0.3646, 0.082, 0.95], ["O", 0.2672, 0.3212, 0.5511], ["O", 0.8694, 0.3791, 0.7927], ["Si", 0.4745, 0.6051, 0.8132], ["O", 0.3325, 0.4505, 0.446], ["Si", 0.2726, 0.8901, 0.5255], ["O", 0.8959, 0.2553, 0.9509], ["Si", 0.8533, 0.3062, 0.9021], ["O", 0.5843, 0.5357, 0.4634], ["Si", 0.8597, 0.5606, 0.5577], ["O", 0.749, 0.758, 0.9753], ["O", 0.5858, 0.5164, 0.8412], ["O", 0.2086, 0.5787, 0.5723], ["O", 0.2429, 0.7293, 0.4433], ["O", 0.2036, 0.4306, 0.8707], ["O", 0.2227, 0.0433, 0.5409], ["O", 0.94, 0.2219, 0.6244], ["O", 0.5762, 0.8418, 0.7094], ["O", 0.9587, 0.6553, 0.4442], ["O", 0.6488, 0.0504, 0.976], ["O", 0.9394, 0.4406, 0.8885], ["O", 0.9334, 0.9866, 0.5734], ["O", 0.4944, 0.3762, 0.6945], ["O", 0.8386, 0.4839, 0.9759], ["O", 0.3842, 0.8274, 0.5594], ["O", 0.942, 0.6919, 0.5798], ["O", 0.4391, 0.9621, 0.8747], ["Si", 0.3905, 0.9031, 0.8274], ["O", 0.2383, 0.2466, 0.8031], ["O", 0.3592, 0.4893, 0.8008], ["Si", 0.9413, 0.5233, 0.7818], ["O", 0.6434, 0.3414, 0.5192], ["O", 0.353, 0.9079, 0.4801], ["O", 0.3783, 0.4539, 0.6221], ["O", 0.6901, 0.3382, 0.896], ["Si", 0.5942, 0.4981, 0.5157], ["Si", 0.6012, 0.1835, 0.5144], ["O", 0.9354, 0.9966, 0.9446], ["O", 0.7534, 0.0299, 0.6198], ["O", 0.4181, 0.6224, 0.6933], ["Si", 0.0896, 0.5369, 0.6917], ["O", 0.825, 0.4374, 0.5905], ["O", 0.3701, 0.8292, 0.9494], ["O", 0.7757, 0.2607, 0.4443], ["O", 0.0629, 0.8156, 0.9737], ["O", 0.9902, 0.5364, 0.524], ["O", 0.0082, 0.4739, 0.6498], ["Si", 0.604, 0.0946, 0.6384], ["O", 0.0181, 0.844, 0.7544], ["Si", 0.0809, 0.6553, 0.5503], ["O", 0.0568, 0.5555, 0.8177], ["O", 0.5598, 0.1476, 0.4647], ["O", 0.8447, 0.6583, 0.7841], ["O", 0.1389, 0.7893, 0.5256]]}, "structure_after_r2scan": {"lattice_angstrom": [[8.708, 4.354, 0.0], [-4.354, 8.708, 0.0], [0.0, 0.0, 30.904]], "sites_fractional": [["Si", 0.9873, 0.9953, 0.4191], ["Si", 0.2666, 0.1035, 0.4298], ["Si", 0.1954, 0.4003, 0.42], ["Si", 0.4793, 0.499, 0.4244], ["Si", 0.3953, 0.8187, 0.4336], ["Si", 0.7017, 0.9012, 0.4205], ["Si", 0.6334, 0.2046, 0.4223], ["Si", 0.9156, 0.3027, 0.4187], ["Si", 0.8322, 0.6113, 0.4149], ["Si", 0.1049, 0.6993, 0.4183], ["C", 0.2467, 0.2476, 0.3884], ["C", 0.3479, 0.9601, 0.3934], ["C", 0.449, 0.6539, 0.3909], ["C", 0.5505, 0.3494, 0.3909], ["C", 0.6548, 0.0525, 0.3866], ["C", 0.7512, 0.7497, 0.3864], ["C", 0.8523, 0.4518, 0.3862], ["C", 0.9508, 0.1495, 0.3851], ["C", 0.0482, 0.8493, 0.3856], ["C", 0.1485, 0.5483, 0.3851], ["Si", 0.1019, 0.1985, 0.3514], ["Si", 0.2036, 0.903, 0.3536], ["Si", 0.3036, 0.6021, 0.3529], ["Si", 0.3997, 0.297, 0.3536], ["Si", 0.4972, 0.0026, 0.3545], ["Si", 0.5948, 0.6984, 0.3534], ["Si", 0.6968, 0.4011, 0.3524], ["Si", 0.8008, 0.1008, 0.3508], ["Si", 0.9027, 0.8006, 0.3503], ["Si", 0.0039, 0.5012, 0.35], ["C", 0.15, 0.05, 0.317], ["C", 0.45, 0.15, 0.317], ["C", 0.35, 0.45, 0.317], ["C", 0.65, 0.55, 0.317], ["C", 0.55, 0.85, 0.317], ["C", 0.85, 0.95, 0.317], ["C", 0.75, 0.25, 0.317], ["C", 0.05, 0.35, 0.317], ["C", 0.95, 0.65, 0.317], ["C", 0.25, 0.75, 0.317], ["Si", 0.0, 0.0, 0.2818], ["Si", 0.3, 0.1, 0.2818], ["Si", 0.2, 0.4, 0.2818], ["Si", 0.5, 0.5, 0.2818], ["Si", 0.4, 0.8, 0.2818], ["Si", 0.7, 0.9, 0.2818], ["Si", 0.6, 0.2, 0.2818], ["Si", 0.9, 0.3, 0.2818], ["Si", 0.8, 0.6, 0.2818], ["Si", 0.1, 0.7, 0.2818], ["C", 0.25, 0.25, 0.2466], ["C", 0.35, 0.95, 0.2466], ["C", 0.45, 0.65, 0.2466], ["C", 0.55, 0.35, 0.2466], ["C", 0.65, 0.05, 0.2466], ["C", 0.75, 0.75, 0.2466], ["C", 0.85, 0.45, 0.2466], ["C", 0.95, 0.15, 0.2466], ["C", 0.05, 0.85, 0.2466], ["C", 0.15, 0.55, 0.2466], ["Si", 0.1, 0.2, 0.2113], ["Si", 0.2, 0.9, 0.2113], ["Si", 0.3, 0.6, 0.2113], ["Si", 0.4, 0.3, 0.2113], ["Si", 0.5, 1.0, 0.2113], ["Si", 0.6, 0.7, 0.2113], ["Si", 0.7, 0.4, 0.2113], ["Si", 0.8, 0.1, 0.2113], ["Si", 0.9, 0.8, 0.2113], ["Si", 1.0, 0.5, 0.2113], ["C", 0.15, 0.05, 0.1761], ["C", 0.45, 0.15, 0.1761], ["C", 0.35, 0.45, 0.1761], ["C", 0.65, 0.55, 0.1761], ["C", 0.55, 0.85, 0.1761], ["C", 0.85, 0.95, 0.1761], ["C", 0.75, 0.25, 0.1761], ["C", 0.05, 0.35, 0.1761], ["C", 0.95, 0.65, 0.1761], ["C", 0.25, 0.75, 0.1761], ["Si", 0.0, 0.0, 0.1409], ["Si", 0.3, 0.1, 0.1409], ["Si", 0.2, 0.4, 0.1409], ["Si", 0.5, 0.5, 0.1409], ["Si", 0.4, 0.8, 0.1409], ["Si", 0.7, 0.9, 0.1409], ["Si", 0.6, 0.2, 0.1409], ["Si", 0.9, 0.3, 0.1409], ["Si", 0.8, 0.6, 0.1409], ["Si", 0.1, 0.7, 0.1409], ["C", 0.25, 0.25, 0.1057], ["C", 0.35, 0.95, 0.1057], ["C", 0.45, 0.65, 0.1057], ["C", 0.55, 0.35, 0.1057], ["C", 0.65, 0.05, 0.1057], ["C", 0.75, 0.75, 0.1057], ["C", 0.85, 0.45, 0.1057], ["C", 0.95, 0.15, 0.1057], ["C", 0.05, 0.85, 0.1057], ["C", 0.15, 0.55, 0.1057], ["Si", 0.0965, 0.1981, 0.0679], ["Si", 0.2023, 0.8999, 0.0677], ["Si", 0.3024, 0.5981, 0.0716], ["Si", 0.3997, 0.2977, 0.0714], ["Si", 0.4965, 0.9981, 0.069], ["Si", 0.5981, 0.7004, 0.0708], ["Si", 0.701, 0.3996, 0.0711], ["Si", 0.8032, 0.101, 0.0692], ["Si", 0.9007, 0.8023, 0.0711], ["Si", 0.9975, 0.5009, 0.0716], ["C", 0.148, 0.0478, 0.0272], ["C", 0.4464, 0.1504, 0.035], ["C", 0.35, 0.4472, 0.0379], ["C", 0.6496, 0.5499, 0.0376], ["C", 0.5457, 0.8465, 0.033], ["C", 0.8528, 0.949, 0.0341], ["C", 0.752, 0.2524, 0.0342], ["C", 0.0425, 0.3539, 0.0354], ["C", 0.9499, 0.6522, 0.0374], ["C", 0.2565, 0.7437, 0.035], ["Si", 0.9965, 0.9673, 0.9926], ["Si", 0.2983, 0.1318, 0.9957], ["Si", 0.1962, 0.4085, 0.0043], ["Si", 0.5046, 0.4834, 0.004], ["Si", 0.4082, 0.7646, 0.9969], ["Si", 0.699, 0.9031, 0.0009], ["Si", 0.5998, 0.1963, 0.0014], ["Si", 0.8889, 0.3314, 0.9987], ["Si", 0.7941, 0.6152, 0.0041], ["Si", 0.1054, 0.6846, 0.004], ["Si", 0.9038, 0.3729, 0.6371], ["O", 0.673, 0.853, 0.5666], ["O", 0.2245, 0.0512, 0.7383], ["O", 0.8462, 0.9482, 0.4456], ["O", 0.0833, 0.6696, 0.8957], ["Si", 0.7823, 0.976, 0.5678], ["Si", 0.6117, 0.8217, 0.7641], ["O", 0.1503, 0.5462, 0.9776], ["O", 0.9335, 0.8595, 0.8399], ["O", 0.764, 0.8836, 0.7744], ["O", 0.4472, 0.2988, 0.8682], ["O", 0.6097, 0.2504, 0.6243], ["Si", 0.0848, 0.5212, 0.8721], ["O", 0.1899, 0.9564, 0.9005], ["O", 0.4751, 0.1443, 0.5425], ["O", 0.9106, 0.1794, 0.872], ["Si", 0.3173, 0.1746, 0.5277], ["O", 0.0194, 0.4915, 0.7368], ["O", 0.028, 0.9739, 0.66], ["O", 0.5363, 0.7419, 0.632], ["O", 0.6465, 0.1336, 0.6909], ["O", 0.4622, 0.5156, 0.544], ["O", 0.5501, 0.3422, 0.9782], ["O", 0.7387, 0.0909, 0.5339], ["O", 0.6601, 0.2354, 0.8225], ["Si", 0.4676, 0.7686, 0.6804], ["O", 0.5754, 0.6639, 0.7781], ["O", 0.787, 0.3716, 0.6754], ["O", 0.511, 0.9211, 0.792], ["O", 0.1188, 0.0399, 0.4477], ["O", 0.2429, 0.4288, 0.696], ["Si", 0.3447, 0.9573, 0.9181], ["Si", 0.3381, 0.4578, 0.5749], ["Si", 0.1943, 0.0864, 0.7883], ["O", 0.7286, 0.5888, 0.5339], ["Si", 0.39, 0.4665, 0.6767], ["O", 0.2577, 0.9545, 0.8157], ["Si", 0.6057, 0.3414, 0.8588], ["O", 0.2371, 0.2763, 0.9764], ["O", 0.1353, 0.6859, 0.6884], ["Hf", 0.0181, 0.8619, 0.8985], ["O", 0.0525, 0.3525, 0.4454], ["Hf", 0.8564, 0.1814, 0.812], ["O", 0.4043, 0.7212, 0.8382], ["O", 0.3389, 0.8681, 0.6802], ["Hf", 0.1488, 0.8876, 0.7058], ["O", 0.51, 0.9971, 0.6184], ["O", 0.5687, 0.8447, 0.4456], ["Si", 0.5254, 0.8494, 0.5933], ["Si", 0.9078, 0.8075, 0.79], ["Si", 0.9496, 0.0534, 0.6241], ["O", 0.0295, 0.0991, 0.7927], ["Si", 0.6394, 0.2985, 0.6753], ["O", 0.3083, 0.1855, 0.475], ["Si", 0.3193, 0.3524, 0.8387], ["O", 0.4611, 0.6172, 0.9765], ["O", 0.3679, 0.0836, 0.9507], ["O", 0.2779, 0.3163, 0.5529], ["O", 0.8846, 0.3693, 0.7957], ["Si", 0.4895, 0.5912, 0.8172], ["O", 0.3327, 0.4497, 0.4466], ["Si", 0.2843, 0.8859, 0.528], ["O", 0.9146, 0.2522, 0.9538], ["Si", 0.8715, 0.3018, 0.905], ["O", 0.5845, 0.532, 0.4653], ["Si", 0.8706, 0.5555, 0.559], ["O", 0.7489, 0.756, 0.9767], ["O", 0.6011, 0.5072, 0.8466], ["O", 0.2179, 0.5716, 0.5761], ["O", 0.2421, 0.7321, 0.4441], ["O", 0.2186, 0.4214, 0.8752], ["O", 0.2336, 0.0392, 0.5433], ["O", 0.9573, 0.2171, 0.6265], ["O", 0.5874, 0.8287, 0.7121], ["O", 0.96, 0.655, 0.4449], ["O", 0.6493, 0.0499, 0.9775], ["O", 0.9542, 0.4387, 0.8916], ["O", 0.9474, 0.9832, 0.5751], ["O", 0.5121, 0.3717, 0.6968], ["O", 0.8392, 0.4799, 0.9774], ["O", 0.3972, 0.8268, 0.5623], ["O", 0.9526, 0.6854, 0.5823], ["O", 0.4467, 0.9537, 0.8771], ["Si", 0.4022, 0.888, 0.8302], ["O", 0.2564, 0.2294, 0.8095], ["O", 0.3763, 0.473, 0.8055], ["Si", 0.9592, 0.5117, 0.7846], ["O", 0.6523, 0.3383, 0.5213], ["O", 0.3608, 0.9004, 0.4823], ["O", 0.3912, 0.4443, 0.6242], ["O", 0.7071, 0.3299, 0.901], ["Si", 0.6022, 0.4947, 0.517], ["Si", 0.611, 0.1804, 0.5158], ["O", 0.9329, 0.9911, 0.9448], ["O", 0.7694, 0.0262, 0.6222], ["O", 0.4294, 0.6152, 0.6943], ["Si", 0.1067, 0.5273, 0.6946], ["O", 0.8398, 0.4327, 0.5926], ["O", 0.3682, 0.8318, 0.9514], ["O", 0.7778, 0.2621, 0.4448], ["O", 0.0638, 0.8154, 0.9743], ["O", 0.0022, 0.5324, 0.5258], ["O", 0.0255, 0.4684, 0.6521], ["Si", 0.6209, 0.0918, 0.6405], ["O", 0.0289, 0.8383, 0.7564], ["Si", 0.0924, 0.6492, 0.5531], ["O", 0.0763, 0.5429, 0.82], ["O", 0.5683, 0.145, 0.4665], ["O", 0.8623, 0.6463, 0.7871], ["O", 0.152, 0.7838, 0.5295]]}, "definitions": "The barrier for holes is the channel's valence edge less the insulator's, and that for electrons is the insulator's conduction edge less the channel's. By our own rule, the glass's valence edge passes over one filled level for every 20 anions, which in oxides usually puts it 0.2 to 0.7 eV under the highest, and with nitrogen can put it further. Its conduction edge passes over up to as many empty levels that are spread over fewer than ten atoms.", "run_times": ["r²SCAN and HSE06 on the channel's crystal in our DFT code (8 atoms): 9 s on 16 vCPUs (AMD EPYC).", "melt, quench and vibrations of the glass with PET-MAD, 6 runs (114 atoms): 2,569 to 2,647 s each on 4 vCPUs (AMD EPYC).", "r²SCAN relaxation of the glass in our DFT code, 6 runs (114 atoms): 123 to 323 s each on 16 vCPUs (AMD EPYC, Intel Xeon).", "levels of the glass in our DFT code, once with HSE06 and twice with dielectric-dependent PBE0, 6 runs (114 atoms): 223 to 369 s each on 16 vCPUs (AMD EPYC, Intel Xeon).", "melt and quench of the insulator on the channel with PET-MAD, 10 runs (240 atoms): 1,076 to 1,495 s each on 16 vCPUs (AMD EPYC).", "r²SCAN relaxation of the stack in our DFT code, 10 runs (240 atoms): 80 to 265 s each on 16 vCPUs (AMD EPYC, Intel Xeon)."]}